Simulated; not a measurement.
{"formula": "CrAu4", "space_group": "I4/m", "property": "vacancy", "of": {"defect": "Cr vacancy", "charge": 0}, "method": {"name": "r²SCAN supercell, relaxed in a fixed cell", "program": "dft", "known_error": "In 25 pure metals the vacancy's energy was 0.3 eV from the measured one on average and up to 1.1 eV off; no alloy or metallic compound was checked, and of magnetic compounds only two oxides, whose O vacancies were 0.3 and 0.9 eV too high."}, "notes": ["It is in an antiferromagnetic supercell of 60 atoms that repeats every 10.0 Å.", "In the compound the chemical potential of Cr is at most its element's, and wherever it is lower, the vacancy costs less by as much.", "The values leave out spin–orbit coupling.", "The remaining notes are on the crystal's structure and ground state.", "r²SCAN can give a metal moments that are too large, or that the real one lacks, and can choose the wrong order."], "values": {"formation_energy_with_its_atom_put_in_its_element_eV": 0.84, "the_same_with_no_atom_moved_eV": 0.89, "element_as": "antiferromagnetic bcc Cr (space group Im-3m)", "change_of_net_moment_muB": 4.2}, "structure": {"cell": {"a": 6.444, "c": 4.108}, "sites": [["Cr", "2a", 0, 0, 0], ["Au", "8h", 0.2031, 0.397, 0]], "relaxed_in": "r²SCAN", "starting_structure": "a calculated one from the Materials Project"}, "ground_state": {"method": "r²SCAN", "program": "dft", "energy_above_hull_meV_per_atom": 0, "magnetic_order": "antiferromagnetic"}, "notes_on_the_results": {"notes": ["Relaxing moves the nearest atoms: 12 Au by 0.03 Å inwards on average.", "A learned potential (PET-OMat) gave DFT its first guess, and found no other low minimum by pushing the atoms around this vacancy."]}, "run_times": {"this_property": ["The learned potential PET-OMat, relaxations of a supercell with a vacancy (59 atoms, 1 defect position): 25 s on 16 vCPUs (Intel Xeon).", "r²SCAN relaxation in a fixed cell, 2 runs (3×3×3 k-mesh, spin-polarised): 1.8 min (60 atoms, 3 steps) and 3.6 min (59 atoms, 4 steps) on 16 vCPUs (AMD EPYC).", "r²SCAN single point, 3 runs (spin-polarised): from 69 s (10 atoms, 864 k-points) to 7.2 min (59 atoms, 144 k-points) on 16 vCPUs (AMD EPYC), summing to 10 min.", "r²SCAN single point (10 atoms, 162 k-points, spin-polarised): 41 s on 4 vCPUs (AMD EPYC).", "Together these used 4.3 vCPU-hours.", "Its runs, timed or not, include those on the perfect crystal, but not any shared ones behind its element's energy."]}}